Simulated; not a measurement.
{"material": "amorphous Ge₂₇Te₃₈S₃₅", "family": "selector and phase-change alloys", "design": {"base": "Te", "second": "Ge", "second_percent": 27, "third": "S", "third_percent": 35, "fourth": null, "fourth_percent": 0}, "nominal_atomic_percent": {"Ge": 27.0, "S": 35.0, "Te": 38.0}, "method": "One cell of this glass, which learned potentials quenched from the melt and DFT then relaxed. One cell's values scatter about the glass's. The melts were cooled under a load, which was chosen to bring six trial glasses near their measured densities. So fast a quench leaves more disorder than a real glass has, and the composition may really crystallise or unmix. VASP then calculated the cells in r²SCAN+rVV10 at one k-point, without spin. A cell counts as relaxed if no force is over 0.15 eV/Å. A learned potential proposes how the ions follow a strain or a field, and directions in which it slides are pinned. That can leave one cell's modulus a fifth too high. The moduli are Voigt's averages, an upper bound. Neighbours are counted within 0.4 Å of the sum of their covalent radii but not across four-membered rings, and their means are over the atoms. The mean bond length averages each kind of bond's median. The formation energy is from the elements' crystals and molecules, whose runs had their own cutoff and k-meshes, with no correction. The electrons' responses are plain r²SCAN's. The spectrum is of independent electrons on a finer mesh, with the empty bands raised by HSE06's shift. Tauc's line is fitted where α is 100,000 to 400,000 per cm. The index is at 1550 nm, from that spectrum alone. The index leaves out the defects' absorption, below the Tauc gap or under 0.25 eV in r²SCAN. A nearly gapless cell's index can be a fifth from the others'.", "check_against_measurements": {"summary": "Against measurements on chalcogenide films and glasses, this method's mean error, and its root-mean-square error in a change, were: density 3% low and 4% (32 cases, and 1 with no value); Young's modulus 14% low and 20% (32 cases); index 7% high and 11% (18 cases); dielectric constant κ 4% high and 24% (8 cases, and 2 with no value); Tauc gap 22% low and 29% (27 cases). Over amorphous materials of all sorts, they were 1% high and 2% for 50 bond lengths, and 1% high and 13% for 53 coordination numbers. Between like materials the Tauc gap did no better than predicting no change. There were too few cases to judge dielectric constant κ. No formation energy or thermal conductivity was compared.", "properties": {"density": {"bar": "met", "least_change_taken_as_resolved": "10%"}, "Young's modulus": {"bar": "missed, with an error in a change of 20%, against a bar of 13% and 44% for predicting no change", "least_change_taken_as_resolved": "22%"}, "refractive index": {"bar": "missed, with an error in a change of 11%, against a bar of 3.5% and 22% for predicting no change", "least_change_taken_as_resolved": "13%"}, "mean bond length": {"bar": "missed, with an error in a change of 2.7% among films, against a bar of 2% and 22% for predicting no change", "least_change_taken_as_resolved": "4%"}, "mean coordination number": {"bar": "missed, with an error in a change of 13% (15% among films), against a bar of 10% and 69% for predicting no change", "least_change_taken_as_resolved": "17%"}}, "failed": {"Tauc gap, between like materials": "an error in a change of 29%, against a bar of 9% and 24% for predicting no change"}}, "atoms_in_the_cell": {"Ge": 27, "S": 35, "Te": 38}, "density_g_per_cm3": 4.253, "youngs_modulus_gpa": 21.034, "mean_coordination": 2.56, "mean_bond_length_angstrom": 2.44, "formation_energy_ev_per_atom": -0.122, "static_dielectric_constant": 16.779, "refractive_index": 3.144, "tauc_gap_ev": 0.688, "bulk_modulus_gpa": 14.388, "shear_modulus_gpa": 8.371, "electronic_dielectric_constant": 8.988, "hse06_gap_between_levels_at_gamma_ev": 0.855, "failures": [], "structure_from_the_learned_potential": {"cubic_cell_side_angstrom": 14.525, "positions_angstrom": {"Ge": [[3.669, 4.877, 7.946], [1.206, 7.168, 12.113], [9.437, 2.806, 6.542], [7.12, 8.917, 3.585], [3.797, 2.425, 5.195], [9.698, 11.368, 4.475], [2.725, 1.725, 9.378], [13.3, 8.876, 10.348], [12.116, 13.91, 6.817], [14.366, 12.042, 1.16], [8.161, 3.54, 1.263], [10.658, 8.141, 3.689], [9.537, 0.642, 5.34], [7.142, 9.618, 11.206], [3.111, 12.956, 1.098], [14.444, 11.695, 8.501], [11.49, 4.479, 0.574], [11.831, 10.758, 1.854], [10.055, 7.56, 10.48], [3.265, 7.791, 0.339], [2.914, 4.629, 1.641], [1.492, 4.726, 10.472], [5.046, 9.997, 1.102], [11.33, 5.311, 5.562], [14.325, 4.714, 1.485], [11.496, 3.067, 7.882], [11.453, 6.453, 8.85]], "S": [[13.719, 10.972, 3.031], [7.064, 9.107, 1.36], [1.144, 7.58, 14.322], [9.516, 5.34, 1.148], [1.511, 2.582, 11.089], [12.953, 4.121, 6.494], [10.92, 8.753, 1.575], [1.404, 3.654, 0.305], [0.853, 9.14, 11.146], [3.418, 8.953, 2.257], [14.252, 5.61, 11.526], [4.381, 5.881, 0.469], [5.206, 12.147, 1.424], [9.777, 3.977, 4.66], [12.674, 11.286, 14.385], [3.04, 6.098, 11.405], [1.44, 4.934, 8.246], [12.685, 3.304, 2.097], [12.225, 6.573, 3.974], [12.656, 10.861, 9.58], [13.676, 12.393, 6.478], [13.41, 7.465, 8.591], [7.514, 10.869, 4.608], [13.019, 6.067, 0.281], [10.208, 12.184, 2.456], [11.437, 4.37, 9.696], [4.4, 3.195, 9.221], [1.758, 11.346, 0.288], [11.106, 9.77, 5.139], [10.944, 3.372, 13.268], [8.618, 7.297, 3.992], [0.38, 13.506, 9.671], [4.372, 9.295, 13.59], [10.208, 6.557, 7.018], [4.367, 4.517, 5.836]], "Te": [[9.692, 1.403, 1.725], [7.33, 3.425, 7.837], [8.767, 9.411, 9.218], [6.676, 4.328, 3.287], [5.204, 0.447, 6.185], [6.677, 7.175, 6.769], [7.55, 14.142, 9.422], [1.141, 0.727, 7.448], [6.776, 7.402, 12.58], [6.653, 0.361, 13.806], [13.084, 2.52, 12.483], [1.313, 5.816, 3.311], [7.773, 0.317, 3.445], [12.131, 0.82, 9.004], [4.851, 10.504, 10.286], [12.026, 0.631, 4.572], [3.42, 12.794, 7.258], [9.494, 0.03, 13.656], [9.422, 12.887, 11.075], [5.025, 7.877, 4.638], [8.508, 5.698, 11.305], [14.195, 0.072, 1.237], [5.81, 11.164, 7.773], [4.076, 14.235, 10.311], [1.894, 13.664, 11.903], [1.941, 10.199, 7.905], [11.656, 8.426, 12.287], [6.728, 3.106, 13.644], [12.946, 14.416, 13.217], [2.332, 11.641, 4.929], [8.107, 11.339, 12.948], [3.36, 0.439, 14.054], [2.23, 13.944, 3.311], [8.145, 2.259, 10.164], [9.585, 12.844, 6.705], [4.731, 7.129, 8.663], [1.239, 2.457, 5.25], [4.565, 2.685, 2.562]]}}, "structure_relaxed_by_dft": {"cubic_cell_side_angstrom": 14.576, "positions_angstrom": {"Ge": [[3.648, 4.962, 7.913], [1.122, 7.318, 12.049], [9.502, 2.702, 6.623], [7.157, 9.008, 3.667], [3.782, 2.315, 5.217], [9.827, 11.406, 4.562], [2.911, 1.884, 9.49], [13.286, 8.929, 10.094], [12.41, 14.005, 6.801], [14.417, 12.182, 1.193], [8.109, 3.527, 1.227], [10.697, 8.168, 3.686], [9.591, 0.539, 5.461], [7.11, 9.587, 11.345], [3.048, 13.145, 1.208], [0.022, 11.641, 8.291], [11.425, 4.513, 0.513], [11.904, 10.819, 1.893], [10.037, 7.593, 10.546], [3.16, 7.955, 0.295], [2.81, 4.74, 1.551], [1.507, 4.804, 10.528], [4.975, 10.126, 1.202], [11.262, 5.294, 5.611], [14.256, 4.79, 1.412], [11.57, 2.993, 7.956], [11.366, 6.397, 8.897]], "S": [[13.801, 11.041, 3.047], [7.017, 9.257, 1.45], [1.035, 7.878, 14.238], [9.459, 5.35, 1.145], [1.624, 2.683, 11.199], [12.93, 4.213, 6.592], [11.014, 8.797, 1.58], [1.286, 3.763, 0.224], [0.778, 9.246, 10.933], [3.313, 9.033, 2.27], [14.274, 5.68, 11.542], [4.247, 6.019, 0.392], [5.135, 12.277, 1.562], [9.761, 3.903, 4.724], [12.714, 11.417, 14.473], [2.997, 6.275, 11.413], [1.429, 4.947, 8.288], [12.637, 3.36, 2.037], [12.18, 6.527, 3.995], [12.63, 10.742, 8.985], [14.049, 12.618, 6.288], [13.368, 7.285, 8.55], [7.639, 10.886, 4.805], [12.936, 6.126, 0.2], [10.238, 12.202, 2.51], [11.33, 4.318, 9.76], [4.493, 3.485, 9.38], [1.763, 11.537, 0.272], [11.228, 9.76, 5.145], [10.938, 3.339, 13.277], [8.646, 7.341, 3.954], [0.444, 13.226, 9.71], [4.398, 9.442, 13.698], [10.101, 6.525, 7.064], [4.186, 4.578, 5.804]], "Te": [[9.621, 1.407, 1.807], [7.334, 3.254, 7.889], [8.682, 9.43, 9.293], [6.579, 4.331, 3.188], [5.82, 0.484, 6.963], [6.7, 7.089, 6.758], [7.469, 13.816, 9.138], [1.493, 0.828, 7.463], [6.751, 7.35, 12.661], [6.742, 0.257, 13.853], [13.128, 2.542, 12.579], [1.194, 5.862, 3.245], [7.808, 0.293, 3.573], [12.624, 0.844, 9.009], [4.852, 10.614, 10.505], [12.04, 0.67, 4.567], [3.797, 12.994, 7.333], [9.569, 14.485, 13.647], [9.549, 12.717, 11.361], [5.085, 7.835, 4.638], [8.502, 5.696, 11.33], [14.275, 0.159, 1.37], [5.825, 10.965, 7.94], [4.266, 14.423, 10.396], [2.078, 13.807, 11.977], [1.876, 9.897, 7.599], [11.754, 8.616, 12.155], [6.819, 2.992, 13.574], [12.969, 14.506, 13.317], [2.445, 11.44, 5.325], [8.235, 11.094, 13.155], [3.292, 0.56, 14.135], [2.104, 14.138, 3.362], [8.259, 1.809, 10.048], [9.88, 12.824, 6.849], [4.704, 7.226, 8.598], [1.13, 2.533, 5.339], [4.397, 2.817, 2.449]]}}, "run_times": ["melt and quench on a learned NEP in LAMMPS, and an anneal on PET-MAD-S 1.6, 6 runs (100 atoms): 1,091 to 1,186 s each on 4 vCPUs (AMD EPYC).", "r²SCAN+rVV10 relaxation in VASP, 6 runs (100 atoms): 667 to 1,399 s each on 16 vCPUs (AMD EPYC, Intel Xeon).", "r²SCAN response to a field in VASP, 4 runs (100 atoms): 1,172 to 3,529 s each on 16 vCPUs (AMD EPYC, Intel Xeon).", "r²SCAN+rVV10 force constants in VASP, 4 runs (100 atoms): 523 to 760 s each on 16 vCPUs (AMD EPYC, Intel Xeon).", "r²SCAN+rVV10 elastic constants in VASP, 6 runs (100 atoms): 725 to 2,017 s each on 16 vCPUs (AMD EPYC, Intel Xeon).", "HSE06 levels in VASP, 4 runs (100 atoms): 158 to 250 s each on 16 vCPUs (AMD EPYC, Intel Xeon).", "r²SCAN optical spectrum in VASP, 4 runs (100 atoms): 525 to 1,304 s each on 16 vCPUs (AMD EPYC, Intel Xeon)."]}